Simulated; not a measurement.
{"formula": "SnV3S6", "space_group": "P6_3/mcm", "property": "band gap and magnetic moments under pressure", "method": {"name": "r²SCAN, from cells of slightly less and more volume with the shape and atoms relaxed, at 0 K", "program": "dft", "known_error": "In our tests of r²SCAN on nine mostly stiff crystals without moments, the gap's dE/d ln V was on average 1.0 eV from the measured one and its dE/dP 7 meV per GPa, though a soft crystal's error per GPa can be many times that, and those tests say nothing of a magnet's slopes."}, "notes": ["The slopes leave out spin–orbit coupling, which can change them.", "The remaining notes are on the crystal's structure and ground state.", "r²SCAN can choose the wrong magnetic order, or give one to a crystal that really has none."], "caution": "The crystal's structure or ground state is in some doubt; see the notes after the results.", "structure": {"cell": {"a": 5.64, "c": 14.331}, "sites": [["Sn", "2b", 0, 0, 0], ["V", "2a", 0, 0, 0.25], ["V", "4c", "1/3", "2/3", 0.25], ["S", "12k", 0.3325, 0, 0.1485]], "relaxed_in": "r²SCAN", "starting_structure": "a guess, made by putting other elements into another crystal's structure, and relaxing or resizing it with learned potentials"}, "values": {"gap_slope_with_pressure_meV_per_GPa": null, "gap_slope_with_log_volume_eV": null, "least_direct_gap_slope_with_log_volume_eV": null, "log_moment_slope_with_log_volume": 3.07, "hydrostatic_bulk_modulus_GPa": 51.9}, "ground_state": {"method": "r²SCAN", "program": "dft", "energy_above_hull_meV_per_atom": 75, "band_gap_eV": 0.09, "band_gap_with_spin_orbit_eV": 0.09, "magnetic_order": "antiferromagnetic"}, "notes_on_the_results": {"notes": ["With 1% less and more volume (steps of 0.01 in ln V), and the shape and atoms relaxed, in the same magnetic order, the pressure changes by +0.52 and −0.52 GPa, which is a bulk modulus of 51.9 GPa. Each 1% of volume changes a by 0.28% and c by 0.43%.", "The r²SCAN gap falls under 0.05 eV, which counts as none, when squeezed, so no slope is given. From the squeezed cell to the stretched one, the conduction bands begin 0.022, 0.095 and 0.141 eV above the top of the valence bands.", "The integral of the spin density's size, which is 0.40 μB per atom, changes by −3.23% when squeezed and by +2.92% when stretched, so d ln m/d ln V is 3.07.", "The remaining notes are on the crystal's structure and ground state.", "In its magnetic order, a distortion shifts atoms by up to 0.02 Å, which is averaged out in the structure that is given.", "Calculated moments can open a gap as narrow as this crystal's in one that is really a metal, as r²SCAN's do in TaSe₂, though a real gap may also be wider."]}, "run_times": {"this_property": ["r²SCAN relaxation in a fixed cell, 8 runs (40 atoms, 120 k-points, spin-polarised): from 51 s (1 step) to 2.5 min (5 steps) on 16 vCPUs, summing to 11 min.", "r²SCAN single point with band energies, 3 runs (40 atoms, 120 k-points, spin-polarised): from 76 s (bands at 68 k-points) to 2.5 min (bands at 91 k-points) on 16 vCPUs, summing to 5.8 min.", "Together these used 4.5 vCPU-hours."]}}